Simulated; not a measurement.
{"formula": "Ag5In6", "space_group": "C2/m", "property": "plasma frequency and Fermi velocity", "method": {"name": "r²SCAN", "program": "The DFT code and BoltzTraP2 26.3.1", "known_error": "In our tests on 28 metals, its plasma frequencies missed the measured ones by 13% in the median and were mostly too high, most of all in the magnets Fe and FeSn, at 1.7 and 2.6 times the measured."}, "notes": ["BoltzTraP2 interpolated the bands from 5414 irreducible k-points. The sums over the Fermi surface are at 300 K, without spin–orbit coupling. The plasma frequency is Drude's, unscreened. All electrons are taken to have one mean free path λ, which isn't calculated. Correlations that make electrons heavier are left out."], "values": {"plasma_frequency_eV": 6.39, "rms_fermi_velocity_1e5_m_per_s": 9.99, "resistivity_times_mean_free_path_1e-16_ohm_m2": 12.8, "lowest_plasma_frequency_eV": 5.94, "highest_plasma_frequency_eV": 6.76, "resistivity_times_mean_free_path_along_best_axis_1e-16_ohm_m2": 11.9, "resistivity_times_mean_free_path_along_worst_axis_1e-16_ohm_m2": 14.9}, "structure": {"cell": {"a": 9.098, "b": 10.698, "c": 5.12, "beta": 106.74}, "sites": [["Ag", "2a", 0, 0, 0], ["Ag", "4g", 0, 0.275, 0], ["Ag", "4h", 0, 0.1351, 0.5], ["In", "4i", 0.3021, 0, 0.8095], ["In", "8j", 0.2099, 0.3459, 0.6961]], "relaxed_in": "r²SCAN", "starting_structure": "a calculated one from the Alexandria database"}, "ground_state": {"method": "r²SCAN", "program": "dft", "energy_above_hull_meV_per_atom": 71, "magnetic_order": "none"}, "notes_on_the_results": {"notes": ["The plasma frequency is 6.76 eV at 27° from the normal to the ab plane, 6.45 along b and 5.94 at 2° from [10−1], with a root mean square of 6.39. On their own k-mesh, these sums have 0.34 states per eV and atom at the Fermi level.", "The resistivity times λ is 11.9 × 10⁻¹⁶ Ω m² at 19° from the normal to the ab plane, 12.1 along b and 14.9 at 19° from a, with a harmonic mean of 12.8."]}, "run_times": {"this_property": ["r²SCAN single point with band energies, 14 runs (11 atoms, 200 k-points): from 9 s (bands at 97 k-points) to 70 s (bands at 1,082 k-points) on 16 vCPUs, summing to 9.3 min.", "BoltzTraP2, band interpolation and Boltzmann transport, 4 runs (11 atoms): from 11 s (7 bands, 97 irreducible k-points) to 30 s (8 bands, 1,889 irreducible k-points) on 4 vCPUs (AMD EPYC), summing to 75 s.", "BoltzTraP2, band interpolation and Boltzmann transport (11 atoms, 8 bands, 5,414 irreducible k-points): 91 s on 32 vCPUs (AMD EPYC).", "Together these used 3.4 vCPU-hours."]}}